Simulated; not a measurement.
{"formula": "YBiV2O8", "space_group": "I-4m2", "property": "relaxed structure and formation energy", "method": {"name": "r²SCAN", "program": "dft", "known_error": "On oxides and halides in our tests, it missed measured formation enthalpies by 0.07 eV per atom and volumes by 1% on average. Its competing phases and elements may have used any of our builds. Put on one zero, their energies agreed within 0.13 meV per atom in nine of ten, but about one magnetic run in fifty ended in another state."}, "notes": ["A learned potential took the relaxation's first steps, and DFT finished it. No distortion of lower symmetry was looked for, except any that an order of spins or orbitals brings, so the crystal may be unstable against one.", "The values with spin–orbit coupling rest on a further run, with no atom moved. All the others leave it out. In our tests on four compounds of Pb, formation energies lay 0.12 eV per atom below measured enthalpies on average without the coupling, and 0.03 below with it.", "The hull is built from a list of measured and predicted phases of these elements, in the same method. Most of those were relaxed by a learned potential and then loosely by DFT, which in a few left the potential's cell as it was.", "In our tests the cohesive energies of 22 transition metals missed by 0.4 eV per atom on average, and a compound carries its elements' errors in proportion.", "Without spin–orbit coupling, which lowers free atoms of Tl, Pb, Bi and Po, the cohesive energy is too high.", "A label such as V1 counts that element's sites, in the structure's order.", "Our list of phases has no other structure of this formula, so none was compared.", "The relaxed crystal is itself among the listed phases, one from the Materials Project."], "structure": {"cell": {"a": 7.219, "c": 6.362}, "sites": [["Y", "2a", 0, 0, 0], ["Bi", "2c", 0, 0.5, 0.25], ["V", "2b", 0, 0, 0.5], ["V", "2d", 0, 0.5, 0.75], ["O", "8i", 0.1795, 0, 0.6749], ["O", "8i", 0.3148, 0, 0.0816]], "relaxed_in": "r²SCAN", "before_relaxation": {"source": "a calculated one from the Materials Project", "space_group": "I-4m2", "cell": {"a": 7.316, "c": 6.438}, "sites": [["Y", "2a", 0, 0, 0], ["Bi", "2c", 0, 0.5, 0.25], ["V", "2b", 0, 0, 0.5], ["V", "2d", 0, 0.5, 0.75], ["O", "8i", 0.1803, 0, 0.6769], ["O", "8i", 0.3139, 0, 0.0799]]}}, "values": {"formation_energy_eV_per_atom": -2.7, "energy_above_hull_meV_per_atom": 5, "cohesive_energy_eV_per_atom": 5.91, "band_gap_eV": 3.06, "gap_is_direct": false, "least_direct_gap_eV": 3.4, "density_g_per_cm3": 5.29, "volume_Å3_per_atom": 13.81, "magnetic_order": "none", "formation_energy_with_spin_orbit_eV_per_atom": -2.652, "band_gap_with_spin_orbit_eV": 3.02, "least_direct_gap_with_spin_orbit_eV": 3.12, "dimensions_of_bonding": 3, "is_polar": false, "nearest_neighbours_Å": {"V–O": 1.71, "Y–O": 2.33, "Bi–O": 2.36}, "neighbours": {"Y": "8 O (4 at 2.33 and 4 at 2.44 Å) [distorted YO₈ triangular dodecahedron]", "Bi": "8 O (4 at 2.36 and 4 at 2.50 Å)", "V1": "4 O at 1.71 Å [VO₄ tetrahedron, angles 99 to 115°]", "V2": "4 O at 1.71 Å [VO₄ tetrahedron, angles 103 to 113°]", "O1": "1 V at 1.71 Å, 1 Bi at 2.36 Å and 1 Y at 2.44 Å", "O2": "1 V at 1.71 Å, 1 Y at 2.33 Å and 1 Bi at 2.50 Å"}, "shortest_distances_of_other_pairs_Å": {"Y–V": 3.18, "Bi–V": 3.18, "Y–Bi": 3.94, "V–V": 3.94}, "lowest_mixture_of_other_formulas": [{"formula": "BiVO4", "space_group": "I4_1/a", "share_of_atoms": 0.5, "formation_energy_eV_per_atom": -2.116, "structure_is_from": "the Materials Project"}, {"formula": "YVO4", "space_group": "I4_1/amd", "share_of_atoms": 0.5, "formation_energy_eV_per_atom": -3.294, "structure_is_from": "the Materials Project"}], "energy_above_that_mixture_meV_per_atom": 5}, "measured": ["Measured on Bi0.5Y0.5VO4 (alloy, I41/amd): band gap 2.7 eV (diffuse reflectance onset)."], "notes_on_the_results": {"notes": ["Through its 8 O, Y shares edges with 4 Bi and 2 V, and corners with 4 V. Through its 8 O, Bi shares edges with 4 Y and 2 V, and corners with 4 V. Through its 4 O, V1 shares edges with 2 Y, and corners with 4 Bi. Through its 4 O, V2 shares edges with 2 Bi, and corners with 4 Y.", "The formation energy is relative to hcp Y (ferromagnetic in r²SCAN, unlike the real metal; the moments lower that metal by about 40 meV per Y atom), rhombohedral Bi, bcc V and O₂ molecules.", "No moments survive from a start with parallel spins.", "The band gap is indirect, from the zone-boundary point k = (0.5, 0.5, 0.5) to Γ. The least direct gap lies at a point near k = (0.45, 0.38, 0.5). Here k is in the reciprocal axes of the conventional cell.", "Without spin–orbit coupling, a wide gap in r²SCAN of an oxide of Bi is typically within about 10% of the measured edge of absorption."]}, "run_times": {"relaxation_and_ground_state": ["r²SCAN single point, 3 runs (12 atoms): from 9 s (32 k-points) to 14 s (6×6×6 k-mesh) on 4 vCPUs (AMD EPYC), summing to 36 s.", "r²SCAN relaxation (12 atoms, 4×4×4 k-mesh, 7 steps): 15 s on 4 vCPUs (AMD EPYC).", "r²SCAN single point with band energies, 2 runs (12 atoms, 4×4×4 k-mesh): 13 s (bands at 33 k-points) and 17 s (bands at 61 k-points) on 4 vCPUs (AMD EPYC).", "r²SCAN+SOC single point with band energies (12 atoms, 32 k-points, bands at 11 k-points): 21 s on 4 vCPUs (AMD EPYC).", "Together these used 6.8 vCPU-minutes."]}}